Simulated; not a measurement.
{"formula": "Sr8GaSn2", "space_group": "C2/m", "property": "Bader charges", "method": {"name": "r²SCAN, with Bader's analysis of the density", "program": "our DFT code", "known_error": "In our tests on over 100 crystals, our DFT code's and VASP's mean charges of an element differed by 0.01 e in the median, and by about 0.3 e at most, in perchlorates, where our DFT code's match a calculation with all the electrons."}, "notes": ["Sites are numbered by element in the order of the structure's list, and are given only where an element's atoms differ by 0.05 e or more.", "A Bader charge is not an oxidation state: in a salt it's usually smaller, and in an alloy it also counts how the atoms share the space.", "Our own script averages the atoms' charges, and gives any maximum of the density on a bond between two like atoms of a non-metal or metalloid to those atoms.", "Electrons between the atoms, as in an electride, count as an atom's unless the density has a maximum there.", "The values leave out spin–orbit coupling."], "caution": "The crystal's structure or ground state is in some doubt; see the notes after the results.", "values": {"mean_charges_e": {"Sr": 1.05, "Ga": -3.08, "Sn": -2.65}, "charges_of_unlike_sites_e": {"Sr1": 0.91, "Sr2": 1.17, "Sr3": 1.12, "Sr4": 0.99}, "mean_basin_volumes_Å3": {"Sr": 29.0, "Ga": 72.5, "Sn": 67.6}}, "structure": {"cell": {"a": 20.923, "b": 5.62, "c": 7.717, "beta": 104.46}, "sites": [["Sr", "4i", 0.0913, 0, 0.4389], ["Sr", "4i", 0.158, 0, 0.9638], ["Sr", "4i", 0.2884, 0, 0.6914], ["Sr", "4i", 0.4689, 0, 0.2025], ["Ga", "2a", 0, 0, 0], ["Sn", "4i", 0.3113, 0, 0.2759]], "relaxed_in": "r²SCAN", "starting_structure": "a calculated one from the Alexandria database"}, "ground_state": {"method": "r²SCAN", "program": "our DFT code", "energy_above_hull_meV_per_atom": 56, "magnetic_order": "antiferromagnetic", "kind_of_order_is_decided_in_this_method": false}, "notes_on_the_results": {"notes": ["The remaining notes are on the crystal's structure and ground state.", "The magnetic order is undecided, since the lowest states are too close to rank with confidence. DFT often gives a metal weak moments that the real one lacks, so this one's may not be real."]}, "run_times": {"this_property": ["Our DFT code, r²SCAN single point with Bader charges, with its SCF unconverged (22 atoms, 120 k-points, spin-polarised): 9.1 min on 16 vCPUs (AMD EPYC).", "Our DFT code, r²SCAN single point with Bader charges (22 atoms, 120 k-points, spin-polarised): 9.0 min on 32 vCPUs (AMD EPYC).", "Together these used 7.2 vCPU-hours."]}}